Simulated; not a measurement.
{"material": "Hg₀.₅Cd₀.₅Se/Al₀.₃₇₅Ga₀.₆₂₅Sb on GaSb(110)", "family": "junctions between semiconductors of different families", "design": {"substrate": "GaSb", "face": "110", "first": "Hg0.5Cd0.5Se", "second": "Al0.375Ga0.625Sb"}, "junction": "Hg₀.₅Cd₀.₅Se/Al₀.₃₇₅Ga₀.₆₂₅Sb on GaSb(110)", "substrate": "GaSb", "face": "110", "method": "VASP. Each layer is strained to the substrate's lattice and relaxed in r²SCAN+rVV10. Its band edges are HSE06's, plus the shift that spin–orbit coupling gives the valence edge in r²SCAN. A superlattice of the two, relaxed in r²SCAN, lines them up. An alloy's conduction edge is the centre of its lowest unfolded valley. Its valence edge comes from the centre of its cell's three top levels, split again by the standard three-band formula, with its parents' calculated splitting under this strain and the cell's own strength of spin–orbit coupling.", "check_against_measurements": {"summary": "Against 14 measured junctions between families, the barrier for holes missed by 0.38 eV on average and by up to 0.75. Ten have germanium or its tin alloy as one side, six of them from one laboratory, and all ten steps came out too large in size. Only two join a III–V to a II–VI, and both came out about 0.2 eV too small. The other two, with silicon and copper chloride, came out 0.6 eV too small, and silicon-rich layers were left out of these rules after that was seen. Ten were measured on (001), where the offset depends on the interface's make-up, and all were calculated on (110). Barriers for electrons missed by 0.34 on average, their changes were no better than predicting none, and the gaps weren't scored.", "properties": {"barrier for holes": {"bar": "missed, with values 0.38 eV off on average against a bar of 0.34, though its error in a change is 0.17 where predicting no change has 0.49", "least_change_taken_as_resolved": "0.65 eV"}}, "failed": {"barrier for electrons": "an error in a change of 0.34 eV, against a bar of 0.17 and 0.33 for predicting no change"}}, "limits": "The atoms are at rest and the interfaces abrupt. Each layer is taken as coherent and uniform, whether or not it could be grown so. This method's gaps are mostly too small, by up to about 0.3 eV in cubic III–V compounds, 0.5 in cubic II–VI ones and 0.9 in ZnO, so it can close a narrow gap that is really open. Real interfaces between families mix and dope each other, which is left out. Against the centre of the top levels in cells of 256 atoms, in r²SCAN without spin–orbit coupling, an alloy's valence edge was mostly within 0.04 eV, but up to 0.12 too low in alloys of very unlike anions, whose highest, partly localised level lay up to 0.18 above it. The small cell also mixes the valleys, so the conduction edge can lie 0.3 eV above the cell's lowest level, and is then uncertain by about 0.1.", "definition": "A barrier is the step in energy that a carrier meets in passing from the first layer into the second, as the mean of the superlattice's two interfaces. For electrons it is the second layer's conduction edge less the first's, and for holes the first layer's valence edge less the second's.", "barriers_eV": {"HSE06": {"electrons": 1.459, "holes": -0.809}, "HSE06 with spin–orbit coupling": {"electrons": 1.459, "holes": -0.927}}, "alignment_as_calculated": "of type III (a broken gap), with electrons in the first layer and holes in the second, whose edges overlap by 0.41 eV (within the method's error of touching)", "first_layer": {"material": "Hg0.5Cd0.5Se", "cell": "one special quasirandom structure of 32 atoms", "unstrained_a_by_Vegards_law_A": 6.139, "mean_strain_in_plane_percent": -0.49, "strain_along_growth_axis_percent": 0.5, "mean_tensile_stress_in_plane_GPa": -0.4, "mean_bond_lengths_A": {"Cd–Se": 2.643, "Hg–Se": 2.665}, "band_gap_eV": {"HSE06": 0.607, "HSE06 with spin–orbit coupling": 0.515}, "HSE06_valleys_above_conduction_edge_eV": {"Γ": [0.0], "L": [1.92, 1.92, 1.85, 1.85], "X": [3.16, 3.15, 3.14], "Δ": [3.21, 3.21, 3.18]}, "splitting_of_top_two_valence_bands_from_its_parents_under_this_strain_eV": 0.025, "small_cells_own_highest_level_above_the_valence_edge_eV": -0.002, "structure_before_relaxing": {"cell_A": [[8.639, 0.0, 0.0], [0.0, 12.218, 0.0], [0.0, 0.0, 8.707]], "symbols": ["Hg", "Se", "Hg", "Se", "Cd", "Se", "Hg", "Se", "Hg", "Se", "Hg", "Se", "Hg", "Se", "Cd", "Se", "Cd", "Se", "Hg", "Se", "Cd", "Se", "Cd", "Se", "Hg", "Se", "Cd", "Se", "Cd", "Se", "Cd", "Se"], "positions_A": [[0.0, 0.0, 1.088], [0.0, 1.527, 3.265], [2.16, 3.054, 3.265], [2.16, 4.582, 1.088], [0.0, 0.0, 5.442], [0.0, 1.527, 7.619], [2.16, 3.054, 7.619], [2.16, 4.582, 5.442], [0.0, 6.109, 1.088], [0.0, 7.636, 3.265], [2.16, 9.164, 3.265], [2.16, 10.691, 1.088], [0.0, 6.109, 5.442], [0.0, 7.636, 7.619], [2.16, 9.164, 7.619], [2.16, 10.691, 5.442], [4.32, 0.0, 1.088], [4.32, 1.527, 3.265], [6.48, 3.054, 3.265], [6.48, 4.582, 1.088], [4.32, 0.0, 5.442], [4.32, 1.527, 7.619], [6.48, 3.054, 7.619], [6.48, 4.582, 5.442], [4.32, 6.109, 1.088], [4.32, 7.636, 3.265], [6.48, 9.164, 3.265], [6.48, 10.691, 1.088], [4.32, 6.109, 5.442], [4.32, 7.636, 7.619], [6.48, 9.164, 7.619], [6.48, 10.691, 5.442]]}, "structure_after_relaxing": {"cell_A": [[8.639, 0.0, 0.0], [0.0, 12.218, 0.0], [0.0, 0.0, 8.725]], "symbols": ["Hg", "Se", "Hg", "Se", "Cd", "Se", "Hg", "Se", "Hg", "Se", "Hg", "Se", "Hg", "Se", "Cd", "Se", "Cd", "Se", "Hg", "Se", "Cd", "Se", "Cd", "Se", "Hg", "Se", "Cd", "Se", "Cd", "Se", "Cd", "Se"], "positions_A": [[-0.007, -0.006, 1.082], [-0.0, 1.501, 3.281], [2.162, 3.053, 3.275], [2.16, 4.575, 1.09], [-0.003, -0.005, 5.456], [-0.013, 1.519, 7.618], [2.166, 3.052, 7.629], [2.169, 4.59, 5.451], [-0.003, 6.124, 1.088], [-0.011, 7.649, 3.272], [2.168, 9.179, 3.279], [2.175, 10.684, 1.077], [-0.007, 6.123, 5.458], [-0.002, 7.662, 7.636], [2.164, 9.17, 7.632], [2.162, 10.701, 5.474], [4.322, 0.007, 1.086], [4.318, 1.488, 3.274], [6.476, 3.052, 3.279], [6.482, 4.561, 1.083], [4.325, 0.0, 5.46], [4.34, 1.507, 7.635], [6.479, 3.058, 7.633], [6.464, 4.575, 5.468], [4.325, 6.123, 1.084], [4.337, 7.631, 3.284], [6.477, 9.183, 3.275], [6.458, 10.668, 1.088], [4.321, 6.121, 5.454], [4.319, 7.644, 7.616], [6.473, 9.176, 7.629], [6.48, 10.684, 5.453]]}}, "second_layer": {"material": "Al0.375Ga0.625Sb", "cell": "one special quasirandom structure of 32 atoms", "unstrained_a_by_Vegards_law_A": 6.13, "mean_strain_in_plane_percent": -0.34, "strain_along_growth_axis_percent": 0.25, "mean_tensile_stress_in_plane_GPa": -0.5, "mean_bond_lengths_A": {"Al–Sb": 2.659, "Ga–Sb": 2.645}, "band_gap_eV": {"HSE06": 1.258, "HSE06 with spin–orbit coupling": 1.047}, "HSE06_valleys_above_conduction_edge_eV": {"L": [0.06, 0.06, 0.0, 0.0], "Γ": [0.01], "Δ": [0.21, 0.21, 0.19], "X": [0.31, 0.31, 0.28]}, "splitting_of_top_two_valence_bands_from_its_parents_under_this_strain_eV": 0.029, "small_cells_own_highest_level_above_the_valence_edge_eV": -0.002, "structure_before_relaxing": {"cell_A": [[8.639, 0.0, 0.0], [0.0, 12.218, 0.0], [0.0, 0.0, 8.687]], "symbols": ["Al", "Sb", "Al", "Sb", "Ga", "Sb", "Al", "Sb", "Al", "Sb", "Ga", "Sb", "Al", "Sb", "Ga", "Sb", "Ga", "Sb", "Ga", "Sb", "Ga", "Sb", "Ga", "Sb", "Al", "Sb", "Ga", "Sb", "Ga", "Sb", "Ga", "Sb"], "positions_A": [[0.0, 0.0, 1.086], [0.0, 1.527, 3.258], [2.16, 3.054, 3.258], [2.16, 4.582, 1.086], [0.0, 0.0, 5.429], [0.0, 1.527, 7.601], [2.16, 3.054, 7.601], [2.16, 4.582, 5.429], [0.0, 6.109, 1.086], [0.0, 7.636, 3.258], [2.16, 9.164, 3.258], [2.16, 10.691, 1.086], [0.0, 6.109, 5.429], [0.0, 7.636, 7.601], [2.16, 9.164, 7.601], [2.16, 10.691, 5.429], [4.32, 0.0, 1.086], [4.32, 1.527, 3.258], [6.48, 3.054, 3.258], [6.48, 4.582, 1.086], [4.32, 0.0, 5.429], [4.32, 1.527, 7.601], [6.48, 3.054, 7.601], [6.48, 4.582, 5.429], [4.32, 6.109, 1.086], [4.32, 7.636, 3.258], [6.48, 9.164, 3.258], [6.48, 10.691, 1.086], [4.32, 6.109, 5.429], [4.32, 7.636, 7.601], [6.48, 9.164, 7.601], [6.48, 10.691, 5.429]]}, "structure_after_relaxing": {"cell_A": [[8.639, 0.0, 0.0], [0.0, 12.218, 0.0], [0.0, 0.0, 8.691]], "symbols": ["Al", "Sb", "Al", "Sb", "Ga", "Sb", "Al", "Sb", "Al", "Sb", "Ga", "Sb", "Al", "Sb", "Ga", "Sb", "Ga", "Sb", "Ga", "Sb", "Ga", "Sb", "Ga", "Sb", "Al", "Sb", "Ga", "Sb", "Ga", "Sb", "Ga", "Sb"], "positions_A": [[-0.007, -0.005, 1.086], [-0.009, 1.519, 3.27], [2.164, 3.051, 3.264], [2.16, 4.579, 1.086], [-0.006, -0.006, 5.433], [-0.009, 1.52, 7.594], [2.164, 3.051, 7.599], [2.171, 4.591, 5.432], [-0.004, 6.12, 1.085], [-0.002, 7.655, 3.258], [2.165, 9.175, 3.263], [2.17, 10.684, 1.086], [-0.002, 6.123, 5.43], [-0.002, 7.655, 7.603], [2.165, 9.175, 7.598], [2.161, 10.695, 5.431], [4.326, -0.008, 1.089], [4.328, 1.508, 3.262], [6.474, 3.047, 3.263], [6.479, 4.564, 1.086], [4.326, -0.007, 5.434], [4.328, 1.508, 7.606], [6.474, 3.047, 7.598], [6.47, 4.575, 5.431], [4.323, 6.117, 1.086], [4.322, 7.643, 3.27], [6.474, 9.174, 3.263], [6.469, 10.676, 1.086], [4.325, 6.12, 5.433], [4.322, 7.644, 7.594], [6.474, 9.174, 7.598], [6.479, 10.688, 5.431]]}}, "superlattice_before_relaxing": {"cell_A": [[8.639, 0.0, 0.0], [0.0, 12.218, 0.0], [0.0, 0.0, 34.831]], "symbols": ["Hg", "Se", "Hg", "Se", "Cd", "Se", "Hg", "Se", "Hg", "Se", "Hg", "Se", "Hg", "Se", "Cd", "Se", "Cd", "Se", "Hg", "Se", "Cd", "Se", "Cd", "Se", "Hg", "Se", "Cd", "Se", "Cd", "Se", "Cd", "Se", "Hg", "Se", "Hg", "Se", "Cd", "Se", "Hg", "Se", "Hg", "Se", "Hg", "Se", "Hg", "Se", "Cd", "Se", "Cd", "Se", "Hg", "Se", "Cd", "Se", "Cd", "Se", "Hg", "Se", "Cd", "Se", "Cd", "Se", "Cd", "Se", "Al", "Sb", "Al", "Sb", "Ga", "Sb", "Al", "Sb", "Al", "Sb", "Ga", "Sb", "Al", "Sb", "Ga", "Sb", "Ga", "Sb", "Ga", "Sb", "Ga", "Sb", "Ga", "Sb", "Al", "Sb", "Ga", "Sb", "Ga", "Sb", "Ga", "Sb", "Al", "Sb", "Al", "Sb", "Ga", "Sb", "Al", "Sb", "Al", "Sb", "Ga", "Sb", "Al", "Sb", "Ga", "Sb", "Ga", "Sb", "Ga", "Sb", "Ga", "Sb", "Ga", "Sb", "Al", "Sb", "Ga", "Sb", "Ga", "Sb", "Ga", "Sb"], "positions_A": [[8.633, 12.212, 1.082], [8.639, 1.501, 3.281], [2.162, 3.053, 3.275], [2.16, 4.575, 1.09], [8.636, 12.213, 5.456], [8.626, 1.519, 7.618], [2.166, 3.052, 7.629], [2.169, 4.59, 5.451], [8.636, 6.124, 1.088], [8.629, 7.649, 3.272], [2.168, 9.179, 3.279], [2.175, 10.684, 1.077], [8.632, 6.123, 5.458], [8.637, 7.662, 7.636], [2.164, 9.17, 7.632], [2.162, 10.701, 5.474], [4.322, 0.007, 1.086], [4.318, 1.488, 3.274], [6.476, 3.052, 3.279], [6.482, 4.561, 1.083], [4.325, 0.0, 5.46], [4.34, 1.507, 7.635], [6.479, 3.058, 7.633], [6.464, 4.575, 5.468], [4.325, 6.123, 1.084], [4.337, 7.631, 3.284], [6.477, 9.183, 3.275], [6.458, 10.668, 1.088], [4.321, 6.121, 5.454], [4.319, 7.644, 7.616], [6.473, 9.176, 7.629], [6.48, 10.684, 5.453], [8.633, 12.212, 9.807], [8.639, 1.501, 12.006], [2.162, 3.053, 12.0], [2.16, 4.575, 9.815], [8.636, 12.213, 14.181], [8.626, 1.519, 16.343], [2.166, 3.052, 16.354], [2.169, 4.59, 14.176], [8.636, 6.124, 9.813], [8.629, 7.649, 11.998], [2.168, 9.179, 12.004], [2.175, 10.684, 9.802], [8.632, 6.123, 14.183], [8.637, 7.662, 16.361], [2.164, 9.17, 16.358], [2.162, 10.701, 14.199], [4.322, 0.007, 9.811], [4.318, 1.488, 11.999], [6.476, 3.052, 12.004], [6.482, 4.561, 9.808], [4.325, 0.0, 14.185], [4.34, 1.507, 16.36], [6.479, 3.058, 16.358], [6.464, 4.575, 14.193], [4.325, 6.123, 9.809], [4.337, 7.631, 12.009], [6.477, 9.183, 12.0], [6.458, 10.668, 9.813], [4.321, 6.121, 14.179], [4.319, 7.644, 16.341], [6.473, 9.176, 16.354], [6.48, 10.684, 14.178], [8.633, 12.213, 18.537], [8.63, 1.519, 20.72], [2.164, 3.051, 20.714], [2.16, 4.579, 18.536], [8.634, 12.212, 22.883], [8.63, 1.52, 25.044], [2.164, 3.051, 25.049], [2.171, 4.591, 22.882], [8.636, 6.12, 18.535], [8.637, 7.655, 20.708], [2.165, 9.175, 20.713], [2.17, 10.684, 18.536], [8.637, 6.123, 22.881], [8.637, 7.655, 25.053], [2.165, 9.175, 25.048], [2.161, 10.695, 22.881], [4.326, 12.21, 18.539], [4.328, 1.508, 20.712], [6.474, 3.047, 20.714], [6.479, 4.564, 18.536], [4.326, 12.211, 22.884], [4.328, 1.508, 25.056], [6.474, 3.047, 25.048], [6.47, 4.575, 22.881], [4.323, 6.117, 18.536], [4.322, 7.643, 20.72], [6.474, 9.174, 20.713], [6.469, 10.676, 18.536], [4.325, 6.12, 22.883], [4.322, 7.644, 25.044], [6.474, 9.174, 25.048], [6.479, 10.688, 22.881], [8.633, 12.213, 27.227], [8.63, 1.519, 29.411], [2.164, 3.051, 29.405], [2.16, 4.579, 27.227], [8.634, 12.212, 31.573], [8.63, 1.52, 33.734], [2.164, 3.051, 33.74], [2.171, 4.591, 31.572], [8.636, 6.12, 27.226], [8.637, 7.655, 29.399], [2.165, 9.175, 29.404], [2.17, 10.684, 27.226], [8.637, 6.123, 31.571], [8.637, 7.655, 33.743], [2.165, 9.175, 33.739], [2.161, 10.695, 31.572], [4.326, 12.21, 27.229], [4.328, 1.508, 29.402], [6.474, 3.047, 29.404], [6.479, 4.564, 27.226], [4.326, 12.211, 31.575], [4.328, 1.508, 33.746], [6.474, 3.047, 33.739], [6.47, 4.575, 31.571], [4.323, 6.117, 27.227], [4.322, 7.643, 29.41], [6.474, 9.174, 29.404], [6.469, 10.676, 27.226], [4.325, 6.12, 31.573], [4.322, 7.644, 33.734], [6.474, 9.174, 33.739], [6.479, 10.688, 31.572]]}, "superlattice_after_relaxing": {"cell_A": [[8.639, 0.0, 0.0], [0.0, 12.218, 0.0], [0.0, 0.0, 34.831]], "symbols": ["Hg", "Se", "Hg", "Se", "Cd", "Se", "Hg", "Se", "Hg", "Se", "Hg", "Se", "Hg", "Se", "Cd", "Se", "Cd", "Se", "Hg", "Se", "Cd", "Se", "Cd", "Se", "Hg", "Se", "Cd", "Se", "Cd", "Se", "Cd", "Se", "Hg", "Se", "Hg", "Se", "Cd", "Se", "Hg", "Se", "Hg", "Se", "Hg", "Se", "Hg", "Se", "Cd", "Se", "Cd", "Se", "Hg", "Se", "Cd", "Se", "Cd", "Se", "Hg", "Se", "Cd", "Se", "Cd", "Se", "Cd", "Se", "Al", "Sb", "Al", "Sb", "Ga", "Sb", "Al", "Sb", "Al", "Sb", "Ga", "Sb", "Al", "Sb", "Ga", "Sb", "Ga", "Sb", "Ga", "Sb", "Ga", "Sb", "Ga", "Sb", "Al", "Sb", "Ga", "Sb", "Ga", "Sb", "Ga", "Sb", "Al", "Sb", "Al", "Sb", "Ga", "Sb", "Al", "Sb", "Al", "Sb", "Ga", "Sb", "Al", "Sb", "Ga", "Sb", "Ga", "Sb", "Ga", "Sb", "Ga", "Sb", "Ga", "Sb", "Al", "Sb", "Ga", "Sb", "Ga", "Sb", "Ga", "Sb"], "positions_A": [[8.635, 12.251, 0.865], [8.636, 1.248, 3.291], [2.147, 2.789, 3.255], [2.163, 4.45, 1.098], [8.644, 11.982, 5.482], [8.635, 1.296, 7.64], [2.172, 2.843, 7.592], [2.169, 4.369, 5.417], [8.617, 6.113, 0.875], [8.629, 7.392, 3.267], [2.169, 8.902, 3.241], [2.148, 10.542, 1.068], [8.628, 5.909, 5.474], [8.643, 7.44, 7.656], [2.171, 8.952, 7.603], [2.169, 10.467, 5.433], [4.332, -0.122, 1.043], [4.329, 1.269, 3.305], [6.499, 2.82, 3.228], [6.483, 4.421, 1.056], [4.328, -0.224, 5.491], [4.343, 1.285, 7.663], [6.486, 2.838, 7.609], [6.47, 4.344, 5.436], [4.349, 6.121, 0.893], [4.351, 7.391, 3.289], [6.49, 8.935, 3.249], [6.499, 10.526, 1.078], [4.329, 5.893, 5.466], [4.324, 7.418, 7.632], [6.477, 8.957, 7.609], [6.483, 10.457, 5.426], [8.632, 12.005, 9.843], [8.643, 1.275, 12.054], [2.168, 2.831, 11.969], [2.163, 4.355, 9.801], [8.644, 11.981, 14.236], [8.66, 1.373, 16.392], [2.201, 3.085, 16.613], [2.182, 4.313, 14.19], [8.642, 5.918, 9.849], [8.635, 7.426, 12.046], [2.174, 8.967, 11.971], [2.176, 10.466, 9.783], [8.653, 5.819, 14.178], [8.634, 7.483, 16.376], [2.161, 9.083, 16.461], [2.163, 10.461, 14.192], [4.326, -0.21, 9.848], [4.32, 1.258, 12.047], [6.475, 2.827, 11.967], [6.487, 4.345, 9.793], [4.314, -0.222, 14.25], [4.309, 1.347, 16.417], [6.468, 2.93, 16.452], [6.458, 4.326, 14.185], [4.326, 5.912, 9.838], [4.34, 7.408, 12.049], [6.481, 8.961, 11.985], [6.463, 10.446, 9.804], [4.311, 5.861, 14.196], [4.32, 7.47, 16.375], [6.473, 9.093, 16.431], [6.476, 10.469, 14.164], [8.632, 12.38, 18.482], [8.622, 1.721, 20.663], [2.154, 3.243, 20.771], [2.153, 4.835, 18.659], [8.633, 12.418, 22.839], [8.626, 1.723, 25.013], [2.157, 3.256, 25.088], [2.165, 4.792, 22.923], [8.595, 6.292, 18.475], [8.627, 7.849, 20.657], [2.154, 9.371, 20.752], [2.149, 10.85, 18.579], [8.631, 6.32, 22.842], [8.631, 7.852, 25.022], [2.16, 9.372, 25.072], [2.156, 10.893, 22.909], [4.322, 12.319, 18.553], [4.327, 1.717, 20.672], [6.473, 3.26, 20.748], [6.476, 4.724, 18.557], [4.32, 12.416, 22.851], [4.317, 1.709, 25.037], [6.464, 3.246, 25.073], [6.467, 4.775, 22.91], [4.354, 6.285, 18.486], [4.321, 7.848, 20.667], [6.473, 9.383, 20.755], [6.485, 10.839, 18.566], [4.322, 6.317, 22.834], [4.315, 7.837, 25.009], [6.465, 9.371, 25.074], [6.476, 10.894, 22.914], [8.629, 12.418, 27.194], [8.628, 1.731, 29.37], [2.158, 3.264, 29.455], [2.153, 4.783, 27.266], [8.637, 12.424, 31.521], [8.65, 1.766, 33.638], [2.201, 3.25, 33.85], [2.173, 4.784, 31.65], [8.63, 6.321, 27.194], [8.631, 7.854, 29.367], [2.16, 9.374, 29.433], [2.164, 10.885, 27.25], [8.641, 6.31, 31.521], [8.64, 7.869, 33.656], [2.167, 9.353, 33.762], [2.166, 10.914, 31.603], [4.322, 12.411, 27.208], [4.318, 1.72, 29.372], [6.466, 3.253, 29.437], [6.477, 4.764, 27.249], [4.319, 12.456, 31.552], [4.311, 1.665, 33.759], [6.441, 3.189, 33.761], [6.465, 4.78, 31.617], [4.32, 6.312, 27.19], [4.318, 7.847, 29.366], [6.469, 9.379, 29.443], [6.467, 10.877, 27.253], [4.319, 6.316, 31.506], [4.32, 7.847, 33.649], [6.474, 9.349, 33.761], [6.47, 10.916, 31.611]]}, "run_times": ["r²SCAN+rVV10 relaxation of a strained layer in VASP, 2 runs (32 atoms): 977 to 1,839 s each on 16 vCPUs (AMD EPYC, Intel Xeon).", "r²SCAN and HSE06 levels of a strained layer in VASP, 2 runs (32 atoms): 1,336 to 2,129 s each on 16 vCPUs (AMD EPYC, Intel Xeon).", "r²SCAN levels of a strained layer, without and with spin–orbit coupling, in VASP, 2 runs (32 atoms): 556 to 935 s each on 16 vCPUs (AMD EPYC).", "r²SCAN relaxation of the superlattice in VASP, 2 runs (128 atoms): 3,100 to 4,220 s each on 60 vCPUs (AMD EPYC)."]}